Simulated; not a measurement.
{"formula": "SnAsN", "space_group": "P2_1/c", "property": "electric field gradients and quadrupole couplings", "method": {"name": "r²SCAN+rVV10", "program": "dft", "known_error": "In our tests on 74 crystals, 83 quadrupole couplings of various elements lay typically 10% from the measured ones, and within 25% four times in five, though small ones can be far off."}, "notes": ["The gradients are for atoms at rest. Vzz is the tensor's principal value of largest size. A coupling is the size of eQVzz/h, for the isotope's tabulated quadrupole moment Q (Stone, IAEA, INDC(NDS)-0833, 2021).", "Spin–orbit coupling is left out, which can move the gradients at and beside Sn. In our tests it moved some heavy elements' by next to nothing, and Bi's in Bi₂Se₃ by over half."], "caution": "Some of these results are doubtful; see the notes after them.", "values": {"sites": {"Sn": {"Vzz_1e21_V_per_m2": -0.5, "asymmetry": 0.7}, "As": {"Vzz_1e21_V_per_m2": -9.84, "asymmetry": 0.03, "Vzz_axis": "towards a neighbouring Sn", "isotope": "75As", "quadrupole_coupling_size_MHz": 74.0, "highest_NQR_line_MHz": 37.0}, "N": {"Vzz_1e21_V_per_m2": -11.3, "asymmetry": 0.01, "isotope": "14N", "quadrupole_coupling_size_MHz": 5.6, "highest_NQR_line_MHz": 4.21}}}, "structure": {"cell": {"a": 9.722, "b": 3.973, "c": 7.932, "beta": 100.54}, "sites": [["Sn", "4e", 0.1193, 0.2502, 0.4016], ["As", "4e", 0.1688, 0.7493, 0.163], ["N", "4e", 0.4785, 0.0966, 0.4533]], "relaxed_in": "r²SCAN+rVV10", "starting_structure": "a calculated one from the Alexandria database"}, "ground_state": {"method": "r²SCAN+rVV10", "program": "dft", "energy_above_hull_meV_per_atom": 105, "magnetic_order": "none"}, "notes_on_the_results": {"notes": ["Among the atoms of As, Vzz lies along 2 different directions.", "By Löwdin's projections, As's p orbital along the axis of Vzz holds 1.30 electrons, and the two across it 1.13 each on average. These counts move charge from anions to cations, so they compare only between sites with like neighbours, and to about 0.03 electron. In our tests an imbalance of under 0.2 electron followed the gradient poorly.", "At Sn and N, a coarser mesh of k-points may change the gradient by up to a quarter, or by 0.04 × 10²¹ V/m² where it is small."]}, "run_times": {"this_property": ["r²SCAN+rVV10 single point with electric field gradients, 2 runs (12 atoms): 17 s (300 k-points) and 25 s (616 k-points) on 16 vCPUs (AMD EPYC).", "r²SCAN+rVV10 single point (12 atoms, 300 k-points): 21 s on 16 vCPUs (AMD EPYC).", "Together these used 17 vCPU-minutes."]}}